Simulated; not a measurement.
{"formula": "ZnIn2S4", "space_group": "Fd-3m", "property": "point defect", "of": {"defect": "Al on Zn's site"}, "method": {"name": "HSE06 supercell at one k-point, with the atoms held where r²SCAN left them after a search in PBEsol, and corrected for its size", "program": "VASP 6.6.1, with our DFT code for the band gap and the permittivities, and pydefect 0.10.1 for the correction"}, "notes": ["Charges from +1 to −1 were calculated, in a supercell of 56 atoms whose images lie 10.6 Å apart. There, at one mean-value k-point, away from Γ, VASP relaxed twelve defect structures with PBEsol, and then, with r²SCAN, the best at each charge that the defect held. A relaxation stops, often at its first step in the second functional, once it is predicted to gain under 4 meV more in the first or 8 meV in the second, and that gain is counted. One that runs out of steps may have up to 50 meV left. The size correction (after Kumagai and Oba) uses a static permittivity of 13.0.", "Only the nearest neighbours are listed, so longer bonds may be left out.", "A shallow level's depth isn't the hybrid's own, since the model takes its mass and permittivity from the study in r²SCAN.", "The remaining notes are on the crystal's structure and ground state.", "The gap in r²SCAN is typically 20 to 30% too narrow, by our tests."], "caution": "Some of these results are doubtful; see the notes after them.", "values": {"host_band_gap_eV": 2.36, "stable_charges": [1, 0], "transition_levels": [{"charges": "+1/0", "above_valence_band_eV": 2.35, "below_conduction_band_eV": 0.01, "kind": "shallow donor"}]}, "structure": {"origin_choice": 2, "cell": {"a": 10.641}, "sites": [["Zn", "8a", 0.125, 0.125, 0.125], ["In", "16d", 0.5, 0.5, 0.5], ["S", "32e", 0.254, 0.254, 0.254]], "relaxed_in": "r²SCAN", "starting_structure": "a calculated one from the Materials Project"}, "ground_state": {"method": "r²SCAN", "program": "our DFT code", "energy_above_hull_meV_per_atom": 0, "magnetic_order": "none"}, "notes_on_the_results": {"notes": ["VASP then ran HSE06 on two of the defect's structures and on the perfect cell, with the atoms held. Those are the states that were stable in r²SCAN or might become so, and the hybrid hasn't tested any other charge. The valence-band top is the perfect cell's highest level, moved by r²SCAN's step from its k-point to the true top, and the gap of 2.4 eV is HSE06's by our DFT code.", "As the Fermi level rises through the gap, the defect's charge goes from +1 to 0. (+1/0) is shallow: no deeper state of its electron was found, and a hydrogen-like model with a calculated band mass of 0.16 free-electron masses binds it by roughly 0.013 eV. No negative state was found to be stable in the gap.", "Counting from the valence-band top, the study from r²SCAN's energies, in the same gap, has (+1/0) shallow, about 0.013 eV from the conduction-band bottom by a hydrogen-like model.", "At a charge of +1, it has 4 S at 2.31 Å, where Zn had 4 S at 2.38 Å.", "In HSE06 some of the charge is in a band at a charge of 0, so that state is left out.", "At a charge of −1 the extra electrons spread widely from each of the search's usual starting structures that settled in PBEsol, whose conduction band lies too low. So four distorted starting structures were relaxed again at a k-point where that band lies 0.67 eV higher. The lowest structure that kept those electrons localised was relaxed in r²SCAN at the usual k-point, and kept them there too.", "These further numbers aren't settled. A state at a charge of 0 isn't counted, since some of the charge is in a band. If it is counted, then by HSE06's own states, at +1 and 0, (+1/0) lies 0.38 eV inside the conduction band. The energy of so spread an electron depends on the cell. At its one k-point, the perfect crystal's lowest empty level lies 0.67 eV above the conduction-band bottom, and the electron gains up to 0.11 eV by exchange with itself."], "on_the_method": {"known_error": "Twenty donors' levels were 0.13 eV from measured ones on average, but the eight deeper than 0.1 eV were 0.3 off and the worst 1.2."}}, "run_times": {"this_property": ["Our DFT code, r²SCAN single point (14 atoms, 3×3×3 k-mesh): 7 s on 4 vCPUs (Intel Xeon).", "Our DFT code, HSE06 single point with band energies (14 atoms, 3×3×3 k-mesh, bands at 1 k-point): 37 s on 16 vCPUs (Intel Xeon).", "Our DFT code, r²SCAN single point with band energies (14 atoms, 4×4×4 k-mesh, bands at 4 k-points): 8 s on 4 vCPUs (Intel Xeon).", "Our DFT code, r²SCAN DFPT Γ-point phonons, permittivity and Born charges with their ground state (14 atoms, 4×4×4 k-mesh, further k-points of its own for the field's response): 37 s on 16 vCPUs (AMD EPYC).", "pydefect, finite-size charge corrections, 13 runs: 2 to 4 s each on 4 vCPUs, summing to 34 s.", "Its runs, timed or not, include those on the perfect crystal, and the semilocal search for the defect's structures."]}}